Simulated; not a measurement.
{"formula": "Rb4AuBr7", "space_group": "C2/m", "property": "relaxed structure and formation energy", "method": {"name": "r²SCAN+rVV10", "program": "dft"}, "notes": ["A learned potential took the relaxation's first steps, and DFT finished it. No distortion of lower symmetry was looked for, except any that an order of spins or orbitals brings, so the crystal may be unstable against one.", "The values with spin–orbit coupling rest on a further run, with no atom moved. All the others leave it out.", "The hull is built from a list of measured and predicted phases of these elements, in the same method. Most of those were relaxed by a learned potential and then loosely by DFT, which in a few left the potential's cell as it was.", "In our tests the cohesive energies of 22 transition metals missed by 0.4 eV per atom on average, and a compound carries its elements' errors in proportion.", "A label such as Rb1 counts that element's sites, in the structure's order.", "The formation energy is relative to bcc Rb, fcc Au and solid Br₂.", "Our list of phases has no other structure of this formula, so none was compared."], "caution": "Some of these results are doubtful; see the notes after them.", "structure": {"cell": {"a": 16.941, "b": 5.493, "c": 11.055, "beta": 119.06}, "sites": [["Rb", "4i", 0.2802, 0, 0.7019], ["Rb", "4i", 0.4472, 0, 0.2617], ["Au", "2a", 0, 0, 0], ["Br", "2b", 0, 0.5, 0], ["Br", "4i", 0.0702, 0, 0.2523], ["Br", "4i", 0.2387, 0, 0.9892], ["Br", "4i", 0.3472, 0, 0.4527]], "relaxed_in": "r²SCAN+rVV10", "before_relaxation": {"source": "a calculated one from the Alexandria database", "space_group": "C2/m", "cell": {"a": 17.796, "b": 5.581, "c": 11.421, "beta": 119.35}, "sites": [["Rb", "4i", 0.2797, 0, 0.696], ["Rb", "4i", 0.4479, 0, 0.2633], ["Au", "2a", 0, 0, 0], ["Br", "2b", 0, 0.5, 0], ["Br", "4i", 0.0672, 0, 0.2476], ["Br", "4i", 0.243, 0, 0.9887], ["Br", "4i", 0.3494, 0, 0.4518]]}}, "values": {"formation_energy_eV_per_atom": -1.351, "energy_above_hull_meV_per_atom": 69, "cohesive_energy_eV_per_atom": 2.81, "band_gap_eV": 0.0, "states_at_fermi_level_per_eV_per_atom": 0.06, "unenhanced_sommerfeld_coefficient_mJ_per_K2_per_mol_of_atoms": 0.15, "density_g_per_cm3": 4.06, "volume_Å3_per_atom": 37.47, "magnetic_order": "none", "formation_energy_with_spin_orbit_eV_per_atom": -1.347, "band_gap_with_spin_orbit_eV": 0.0, "states_at_fermi_level_with_spin_orbit_per_eV_per_atom": 0.06, "dimensions_of_bonding": 3, "is_polar": false, "nearest_neighbours_Å": {"Au–Br": 2.44, "Br–Br": 2.77, "Rb–Br": 3.29}, "neighbours": {"Rb1": "7 Br at 3.40 to 3.60 Å", "Rb2": "8 Br (6 at 3.29 to 3.48 and 2 at 4.08 Å)", "Au": "4 Br (2 at 2.44 and 2 at 2.75 Å, the nearest two 180° apart) [AuBr₄, flat, with angles of 90 and 180°]", "Br1": "2 Au at 2.75 Å (180° apart) and 4 Rb (2 at 3.42 and 2 at 3.58 Å)", "Br2": "1 Au at 2.44 Å and 4 Rb (2 at 3.48 and 2 at 3.60 Å)", "Br3": "2 Br at 2.77 Å (166° apart) and 4 Rb (1 at 3.35, 1 at 3.57 and 2 at 4.08 Å)", "Br4": "5 Rb at 3.29 to 3.45 Å"}, "lowest_mixture_of_other_formulas": [{"formula": "RbBr", "space_group": "Pm-3m", "share_of_atoms": 0.5, "formation_energy_eV_per_atom": -1.985, "structure_is_from": "the Materials Project"}, {"formula": "RbAuBr4", "space_group": "P2_1/c", "share_of_atoms": 0.5, "formation_energy_eV_per_atom": -0.855, "structure_is_from": "the Materials Project"}], "energy_above_that_mixture_meV_per_atom": 69}, "notes_on_the_results": {"notes": ["The states at the Fermi level are averaged over about 0.1 eV. Its bands overlap so little that this average may be what gives it most of them, so they and the Sommerfeld coefficient are only rough.", "Through its 4 Br, Au shares corners with 2 Au (Au–Br–Au 180°). That count leaves out Rb.", "The RbBr in the mixture lies 3 meV per atom below its usual form, which is in space group Fm-3m (COD 9009737).", "No moments survive from a start with parallel spins. The first, coarse run had moments, which died in the relaxation.", "Any gap is under 0.05 eV, as the valence and conduction bands touch or nearly do. They are at most 0.01 eV apart.", "With spin–orbit coupling any gap is at most 0.04 eV.", "Its bands, in r²SCAN+rVV10, touch or overlap only slightly, and that functional can close a real gap."], "on_the_method": {"known_error": "On compounds with a large volume per atom in our tests, it missed measured formation enthalpies by 0.06 eV per atom and volumes by 1.7% on average. Its competing phases and elements may have used any of our builds. Put on one zero, their energies agreed within 0.13 meV per atom in nine of ten, but about one magnetic run in fifty ended in another state."}}, "run_times": {"relaxation_and_ground_state": ["The learned potential PET-MAD, first guess at the structure, which DFT may not use (12 atoms): 12 s on 4 vCPUs (AMD EPYC).", "r²SCAN+rVV10 single point, 2 runs (12 atoms): 12 s (36 k-points, light settings) and 28 s (24 k-points, spin-polarised) on 4 vCPUs (Intel Xeon).", "r²SCAN+rVV10 single point, 2 runs (12 atoms): 7 s (128 k-points) and 10 s (36 k-points, spin-polarised, light settings) on 16 vCPUs.", "r²SCAN+rVV10 relaxation, 3 runs (12 atoms, 108 k-points): from 15 s (2 steps) to 53 s (spin-polarised, 7 steps) on 16 vCPUs (Intel Xeon), summing to 2.0 min.", "r²SCAN+rVV10 single point with band energies, 5 runs (12 atoms, 54 k-points): from 7 s (bands at 22 k-points) to 16 s (bands at 91 k-points) on 16 vCPUs (Intel Xeon), summing to 53 s.", "r²SCAN+rVV10 single point with density of states (12 atoms, 54 k-points, 432-point k-mesh for the density of states): 24 s on 16 vCPUs (Intel Xeon).", "r²SCAN+rVV10+SOC single point with density of states (12 atoms, 54 k-points, 432-point k-mesh for the density of states): 4.1 min on 16 vCPUs (Intel Xeon).", "r²SCAN+rVV10+SOC single point with band energies (12 atoms, 54 k-points, bands at 14 k-points): 24 s on 16 vCPUs (Intel Xeon).", "Together these used 2.2 vCPU-hours."]}}